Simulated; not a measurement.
{"material": "amorphous Al₀.₈Si₀.₂O₁.₆ on GaN", "family": "amorphous insulators on GaN and silicon carbide", "design": {"channel": "GaN", "host": "Al", "guest": "Si", "share": 0.2, "nitrogen": 0}, "what": "one cell of amorphous Al₀.₈Si₀.₂O₁.₆", "formula": "Al36O72Si9", "method": "Quenched from the melt with the learned potential PET-MAD, which also gave the vibrations, and relaxed with its cell in r²SCAN (our DFT code). The gap with vibrations is from one snapshot, so its difference from the gap at rest is noisy. A gap is at Γ. It passes over one filled level for every 20 anions, and up to as many empty ones that are spread over fewer than ten atoms. Our DFT code is version 0.2.0, and VASP is version 6.6.1, in our patched build r10. PET-MAD gives forces in two ways, as the gradient of its energy and by a quicker direct prediction, which needn't agree with it. This cell was quenched with the gradient, and the glasses in the method's own check against measurements with the direct forces. The optical permittivity is from r²SCAN in VASP.", "check_against_measurements": {"summary": "Barriers for holes were compared with 18 photoemission values from three groups, mostly of simple oxides on GaN. A change of insulator within one group's values was 0.63 eV off, against 1.03 eV for predicting no change, but among the metal oxides alone it was hardly better than predicting no change. Barriers for electrons failed the same check (1.6 eV off, no better than no change), and oxynitrides, the interface's own dipole and the other properties are unchecked.", "properties": {"barrier for holes": {"bar": "missed, with an error in a change of 0.63 eV, where 0.5 was allowed and predicting no change gives 1.03", "least_change_taken_as_resolved": "0.65 eV"}}, "failed": {"barrier for electrons": "an error in a change of 1.63 eV, against a bar of 0.50 and 1.60 for predicting no change"}}, "known_limit": "Against 12 measured cases on GaN and SiC, ten of this method's conduction edges were within about 0.8 eV, as often high as low. MgO's was about 3 eV too low, and that of an oxide of Al and Ti 1.5 eV too high. So a change in the barrier for electrons between insulators was no better than predicting none.", "caveats": ["By our own rule, a cell is partly crystallised if its cations' strongest Bragg peak is over half a perfect crystal's. Glassy ones have 0.15 to 0.4 of it, and some lie between.", "The hybrid's gaps of these glasses can miss those of real films by about 2 eV either way. Silica's is 9.9 eV against a measured 8.9 (Afanas'ev and Stesmans, 2000), and MgO's barriers on GaN are 2.3 eV for holes and 0.1 for electrons, against a measured 1.2 and 2.8 (Supardan and colleagues, 2019)."], "quench_ps": 13.8, "partly_crystallised": false, "density_g_cm3": 2.864, "optical_permittivity_zz": 2.6, "gap_ev": {"r2scan": 4.502, "hse06": 5.595, "dielectric_dependent_pbe0": 7.711, "dielectric_dependent_pbe0_with_vibrations": 7.385}, "cations": {"Al": {"anions_around": 4.583, "median_bond_angstrom": 1.809}, "Si": {"anions_around": 4.0, "median_bond_angstrom": 1.627}}, "largest_force_left_ev_angstrom": 0.033, "structure_from_learned_potential": {"lattice_angstrom": [[11.169, 0.0, 0.0], [0.0, 11.169, 0.0], [0.0, 0.0, 11.169]], "sites_fractional": [["O", 0.355, 0.0366, 0.4087], ["Al", 0.9092, 0.4801, 0.0477], ["O", 0.4995, 0.7002, 0.9084], ["O", 0.742, 0.8013, 0.9399], ["Al", 0.6585, 0.6705, 0.9738], ["O", 0.3727, 0.5255, 0.298], ["Al", 0.7718, 0.4188, 0.8615], ["O", 0.7479, 0.0161, 0.4594], ["O", 0.5646, 0.866, 0.0862], ["Al", 0.8099, 0.4568, 0.5436], ["O", 0.2178, 0.7335, 0.261], ["O", 0.4143, 0.8428, 0.7136], ["O", 0.1513, 0.0917, 0.4258], ["O", 0.9613, 0.9806, 0.5615], ["O", 0.4637, 0.7657, 0.2861], ["O", 0.723, 0.5868, 0.5296], ["O", 0.9434, 0.8344, 0.185], ["O", 0.005, 0.443, 0.1601], ["Al", 0.0962, 0.2012, 0.8896], ["Al", 0.9734, 0.4617, 0.3218], ["O", 0.3595, 0.2489, 0.9468], ["O", 0.9733, 0.1818, 0.805], ["O", 0.3342, 0.4584, 0.5585], ["O", 0.8089, 0.9044, 0.6771], ["O", 0.2891, 0.6452, 0.7029], ["Al", 0.0366, 0.6069, 0.5512], ["Si", 0.4295, 0.5908, 0.9783], ["O", 0.1154, 0.7707, 0.6172], ["Al", 0.6574, 0.5818, 0.7003], ["Al", 0.1097, 0.839, 0.1927], ["O", 0.932, 0.034, 0.3128], ["Al", 0.4441, 0.8941, 0.4003], ["O", 0.3828, 0.3229, 0.3903], ["Al", 0.6126, 0.7952, 0.2248], ["Al", 0.6646, 0.9667, 0.9927], ["O", 0.3623, 0.4889, 0.9013], ["O", 0.9157, 0.6416, 0.0553], ["Al", 0.2681, 0.8394, 0.6506], ["O", 0.2318, 0.988, 0.6243], ["Si", 0.8156, 0.0172, 0.5815], ["O", 0.175, 0.9809, 0.1957], ["O", 0.349, 0.9112, 0.9758], ["O", 0.537, 0.2743, 0.6192], ["Al", 0.4508, 0.8495, 0.867], ["O", 0.8931, 0.6092, 0.311], ["Al", 0.6285, 0.4256, 0.118], ["O", 0.6483, 0.7435, 0.7064], ["Al", 0.1043, 0.105, 0.1034], ["O", 0.5788, 0.9347, 0.8535], ["Al", 0.406, 0.3073, 0.551], ["Al", 0.8248, 0.146, 0.8209], ["O", 0.7624, 0.4169, 0.0402], ["O", 0.165, 0.6146, 0.4506], ["O", 0.1348, 0.4146, 0.329], ["O", 0.5627, 0.0906, 0.0441], ["Al", 0.4646, 0.3932, 0.2806], ["Al", 0.5267, 0.7883, 0.6147], ["O", 0.2042, 0.8358, 0.8137], ["O", 0.0812, 0.8459, 0.3781], ["O", 0.9801, 0.7672, 0.8006], ["O", 0.1159, 0.8248, 0.0254], ["O", 0.7231, 0.2703, 0.8282], ["Al", 0.4829, 0.989, 0.1391], ["Si", 0.7255, 0.3176, 0.3477], ["O", 0.7594, 0.4323, 0.691], ["O", 0.3775, 0.1016, 0.1718], ["O", 0.1695, 0.2004, 0.2195], ["Si", 0.3976, 0.5726, 0.6354], ["O", 0.955, 0.4815, 0.4899], ["O", 0.6286, 0.4221, 0.2864], ["Al", 0.6832, 0.2767, 0.66], ["Al", 0.2586, 0.0909, 0.2848], ["Al", 0.1313, 0.3446, 0.1666], ["O", 0.1725, 0.3517, 0.8539], ["O", 0.7328, 0.3278, 0.4947], ["O", 0.2943, 0.2066, 0.5806], ["O", 0.7512, 0.9826, 0.1756], ["O", 0.963, 0.0426, 0.081], ["O", 0.9304, 0.4399, 0.8939], ["Al", 0.9601, 0.8302, 0.6519], ["Al", 0.805, 0.6831, 0.4325], ["Al", 0.3588, 0.6653, 0.2258], ["Si", 0.1903, 0.7539, 0.4092], ["O", 0.548, 0.8937, 0.5101], ["O", 0.9181, 0.7197, 0.54], ["O", 0.6718, 0.1941, 0.3027], ["Si", 0.2079, 0.9112, 0.9383], ["O", 0.4997, 0.3295, 0.1373], ["O", 0.1605, 0.0521, 0.9455], ["O", 0.3029, 0.8167, 0.4731], ["O", 0.0745, 0.2479, 0.0358], ["O", 0.7782, 0.0188, 0.8933], ["O", 0.8549, 0.3569, 0.3067], ["O", 0.5114, 0.5208, 0.7088], ["Al", 0.4488, 0.1993, 0.0629], ["Al", 0.6875, 0.0408, 0.3194], ["Al", 0.714, 0.8665, 0.7994], ["Al", 0.0692, 0.4731, 0.8293], ["O", 0.5519, 0.5378, 0.0407], ["O", 0.3468, 0.6527, 0.0751], ["O", 0.74, 0.7781, 0.325], ["O", 0.4621, 0.6635, 0.5445], ["O", 0.7804, 0.1373, 0.658], ["O", 0.0666, 0.5485, 0.6927], ["O", 0.1123, 0.6075, 0.9038], ["Al", 0.842, 0.7046, 0.1925], ["Al", 0.0069, 0.721, 0.9505], ["O", 0.2495, 0.4075, 0.0857], ["O", 0.6944, 0.6802, 0.1348], ["Al", 0.2648, 0.4626, 0.4052], ["Si", 0.2628, 0.0812, 0.5236], ["Al", 0.1413, 0.6852, 0.7619], ["Al", 0.0318, 0.9921, 0.421], ["Si", 0.2883, 0.3739, 0.9518], ["Si", 0.8955, 0.9783, 0.1859], ["O", 0.708, 0.566, 0.8586], ["O", 0.5498, 0.9649, 0.287]]}, "structure_after_r2scan": {"lattice_angstrom": [[11.106, 0.244, -0.124], [0.244, 11.235, -0.188], [-0.124, -0.188, 11.049]], "sites_fractional": [["O", 0.3502, 0.0397, 0.4129], ["Al", 0.9121, 0.4859, 0.044], ["O", 0.4957, 0.6945, 0.9074], ["O", 0.7456, 0.8025, 0.94], ["Al", 0.6593, 0.677, 0.9741], ["O", 0.3759, 0.5262, 0.2962], ["Al", 0.7763, 0.4197, 0.8599], ["O", 0.736, 0.0143, 0.4544], ["O", 0.5647, 0.8564, 0.082], ["Al", 0.8139, 0.4527, 0.5415], ["O", 0.2181, 0.7346, 0.2667], ["O", 0.4103, 0.8413, 0.7142], ["O", 0.1418, 0.0961, 0.4328], ["O", 0.9538, 0.9785, 0.563], ["O", 0.4629, 0.7648, 0.2856], ["O", 0.7277, 0.5861, 0.5282], ["O", 0.9432, 0.8378, 0.1853], ["O", 0.0056, 0.4449, 0.1591], ["Al", 0.0947, 0.2023, 0.889], ["Al", 0.974, 0.4578, 0.3196], ["O", 0.362, 0.2402, 0.942], ["O", 0.9698, 0.1727, 0.8066], ["O", 0.338, 0.459, 0.5548], ["O", 0.8019, 0.9002, 0.6716], ["O", 0.2958, 0.6356, 0.7161], ["Al", 0.0381, 0.5989, 0.546], ["Si", 0.4297, 0.5867, 0.9765], ["O", 0.1222, 0.7826, 0.621], ["Al", 0.6616, 0.5814, 0.7009], ["Al", 0.1101, 0.8423, 0.1998], ["O", 0.9232, 0.0397, 0.3147], ["Al", 0.4429, 0.8972, 0.3994], ["O", 0.3882, 0.3226, 0.3808], ["Al", 0.6104, 0.7936, 0.2249], ["Al", 0.6658, 0.9614, 0.9975], ["O", 0.3655, 0.4787, 0.9027], ["O", 0.9218, 0.6452, 0.055], ["Al", 0.2633, 0.8582, 0.6546], ["O", 0.2326, 0.0079, 0.6366], ["Si", 0.8054, 0.0121, 0.5786], ["O", 0.1727, 0.9826, 0.1994], ["O", 0.3522, 0.9115, 0.9925], ["O", 0.5411, 0.2713, 0.6101], ["Al", 0.4487, 0.8446, 0.8698], ["O", 0.8953, 0.6079, 0.3121], ["Al", 0.6341, 0.4222, 0.1138], ["O", 0.6467, 0.7411, 0.7069], ["Al", 0.0951, 0.1088, 0.106], ["O", 0.5731, 0.9288, 0.8564], ["Al", 0.4081, 0.307, 0.5428], ["Al", 0.8207, 0.1418, 0.8227], ["O", 0.7693, 0.4178, 0.0366], ["O", 0.1671, 0.6191, 0.4525], ["O", 0.1388, 0.4174, 0.329], ["O", 0.5558, 0.0793, 0.0469], ["Al", 0.4705, 0.3928, 0.2764], ["Al", 0.5216, 0.7837, 0.6129], ["O", 0.2125, 0.8391, 0.8219], ["O", 0.0785, 0.8518, 0.3806], ["O", 0.9853, 0.7737, 0.8018], ["O", 0.1177, 0.827, 0.0305], ["O", 0.7244, 0.2746, 0.8266], ["Al", 0.4645, 0.9772, 0.1232], ["Si", 0.7321, 0.3133, 0.3424], ["O", 0.7642, 0.431, 0.689], ["O", 0.3707, 0.1038, 0.1704], ["O", 0.1583, 0.2022, 0.2264], ["Si", 0.4013, 0.5693, 0.6376], ["O", 0.9582, 0.4747, 0.4888], ["O", 0.6338, 0.4213, 0.2842], ["Al", 0.6865, 0.2783, 0.6562], ["Al", 0.2562, 0.0943, 0.2855], ["Al", 0.1334, 0.3448, 0.1661], ["O", 0.1711, 0.3487, 0.8535], ["O", 0.7401, 0.3238, 0.4913], ["O", 0.2919, 0.219, 0.5758], ["O", 0.7462, 0.98, 0.1679], ["O", 0.9557, 0.0464, 0.0822], ["O", 0.9359, 0.4448, 0.8885], ["Al", 0.961, 0.8316, 0.6521], ["Al", 0.8047, 0.6822, 0.4344], ["Al", 0.359, 0.6641, 0.2255], ["Si", 0.1893, 0.7581, 0.4173], ["O", 0.5468, 0.8873, 0.5123], ["O", 0.9232, 0.7173, 0.54], ["O", 0.6739, 0.1935, 0.2949], ["Si", 0.2075, 0.912, 0.9507], ["O", 0.5071, 0.3269, 0.1311], ["O", 0.1586, 0.0521, 0.9525], ["O", 0.3011, 0.8258, 0.4792], ["O", 0.0704, 0.2499, 0.0359], ["O", 0.7698, 0.0178, 0.8901], ["O", 0.8605, 0.3505, 0.3021], ["O", 0.5204, 0.5165, 0.7074], ["Al", 0.4483, 0.1952, 0.066], ["Al", 0.6765, 0.0408, 0.3117], ["Al", 0.712, 0.8674, 0.798], ["Al", 0.0737, 0.4788, 0.8262], ["O", 0.5527, 0.5367, 0.0441], ["O", 0.3429, 0.6525, 0.0722], ["O", 0.7411, 0.7803, 0.3271], ["O", 0.4577, 0.658, 0.5449], ["O", 0.7749, 0.1336, 0.6581], ["O", 0.0735, 0.5536, 0.6903], ["O", 0.1175, 0.6114, 0.904], ["Al", 0.8463, 0.7077, 0.1949], ["Al", 0.0083, 0.7245, 0.9522], ["O", 0.2531, 0.3991, 0.0871], ["O", 0.6997, 0.6789, 0.1343], ["Al", 0.2701, 0.4663, 0.4011], ["Si", 0.2574, 0.091, 0.5283], ["Al", 0.1502, 0.6886, 0.763], ["Al", 0.0255, 0.9985, 0.4252], ["Si", 0.2917, 0.3678, 0.9501], ["Si", 0.8914, 0.9813, 0.1847], ["O", 0.7119, 0.5686, 0.8605], ["O", 0.5416, 0.9623, 0.2816]]}, "run_times": ["r²SCAN and HSE06 on the channel's crystal in our DFT code (4 atoms): 11 s on 16 vCPUs (Intel Xeon).", "melt and quench of the insulator on the channel with PET-MAD, 10 runs (307 atoms): 1,272 to 2,550 s each on 16 vCPUs (AMD EPYC).", "r²SCAN relaxation of the stack in our DFT code, 10 runs (397 atoms): 247 to 591 s each on 16 vCPUs (AMD EPYC, Intel Xeon).", "melt, quench and vibrations of the glass with PET-MAD, on its energy's gradient, 6 runs (117 atoms): 5,749 to 5,872 s each on 4 vCPUs (AMD EPYC).", "r²SCAN relaxation of the glass in our DFT code, 6 runs (117 atoms): 71 to 146 s each on 16 vCPUs (AMD EPYC).", "levels of the glass in our DFT code, once with HSE06 and twice with dielectric-dependent PBE0, 6 runs (117 atoms): 137 to 496 s each on 16 vCPUs (AMD EPYC, Intel Xeon)."]}